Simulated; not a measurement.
{"formula": "RhPd5Zn6", "space_group": "Cmmm", "property": "plasma frequency and Fermi velocity", "method": {"name": "r²SCAN", "program": "The DFT code and BoltzTraP2 26.3.1", "known_error": "In our tests on 28 metals, its plasma frequencies missed the measured ones by 13% in the median and were mostly too high, most of all in the magnets Fe and FeSn, at 1.7 and 2.6 times the measured."}, "notes": ["BoltzTraP2 interpolated the bands from 551 irreducible k-points. The sums over the Fermi surface are at 300 K, without spin–orbit coupling. The plasma frequency is Drude's, unscreened. All electrons are taken to have one mean free path λ, which isn't calculated. Correlations that make electrons heavier are left out."], "values": {"plasma_frequency_eV": 5.75, "rms_fermi_velocity_1e5_m_per_s": 8.31, "resistivity_times_mean_free_path_1e-16_ohm_m2": 13.5, "lowest_plasma_frequency_eV": 5.32, "highest_plasma_frequency_eV": 6.32, "resistivity_times_mean_free_path_along_best_axis_1e-16_ohm_m2": 10.7, "resistivity_times_mean_free_path_along_worst_axis_1e-16_ohm_m2": 16.2}, "structure": {"cell": {"a": 4.203, "b": 12.606, "c": 6.241}, "sites": [["Rh", "2a", 0, 0, 0], ["Pd", "2d", 0, 0, 0.5], ["Pd", "4i", 0, 0.3322, 0], ["Pd", "4j", 0, 0.3323, 0.5], ["Zn", "4l", 0, 0.5, 0.2456], ["Zn", "8n", 0, 0.165, 0.2478]], "relaxed_in": "r²SCAN", "starting_structure": "a calculated one from the Alexandria database"}, "ground_state": {"method": "r²SCAN", "program": "dft", "energy_above_hull_meV_per_atom": 1, "magnetic_order": "none"}, "notes_on_the_results": {"notes": ["The plasma frequency is 6.32 eV along c, 5.56 along a and 5.32 along b, with a root mean square of 5.75. On their own k-mesh, these sums have 0.25 states per eV and atom at the Fermi level.", "The resistivity times λ is 10.7 × 10⁻¹⁶ Ω m² along c, 14.9 along a and 16.2 along b, with a harmonic mean of 13.5."]}, "run_times": {"this_property": ["r²SCAN single point with band energies, 5 runs (12 atoms, 320 k-points): from 12 s (bands at 88 k-points) to 26 s (bands at 320 k-points) on 16 vCPUs (AMD EPYC), summing to 99 s.", "BoltzTraP2, band interpolation and Boltzmann transport, 3 runs (12 atoms): from 14 s (6 bands, 551 irreducible k-points) to 17 s (6 bands, 220 irreducible k-points) on 4 vCPUs (AMD EPYC), summing to 46 s.", "Together these used 29 vCPU-minutes."]}}